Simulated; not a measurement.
{"formula": "BaIrGa", "space_group": "P6_3/mmc", "property": "Bader charges", "method": {"name": "r²SCAN, with Bader's analysis of the density", "program": "our DFT code", "known_error": "In our tests on over 100 crystals, our DFT code's and VASP's mean charges of an element differed by 0.01 e in the median, and by about 0.3 e at most, in perchlorates, where our DFT code's match a calculation with all the electrons."}, "notes": ["A Bader charge is not an oxidation state: in a salt it's usually smaller, and in an alloy it also counts how the atoms share the space.", "Our own script averages the atoms' charges, and gives any maximum of the density on a bond between two like atoms of a non-metal or metalloid to those atoms.", "Electrons between the atoms, as in an electride, count as an atom's unless the density has a maximum there.", "The values leave out spin–orbit coupling."], "caution": "The crystal's structure or ground state is in some doubt; see the notes after the results.", "structure": {"cell": {"a": 4.279, "c": 9.798}, "sites": [["Ba", "2a", 0, 0, 0], ["Ir", "2c", "1/3", "2/3", 0.25], ["Ga", "2d", "1/3", "2/3", 0.75]], "relaxed_in": "r²SCAN", "starting_structure": "a calculated one from the Alexandria database"}, "values": {"mean_charges_e": {"Ba": 1.25, "Ir": -1.42, "Ga": 0.17}, "mean_basin_volumes_Å3": {"Ba": 26.9, "Ir": 31.5, "Ga": 19.2}}, "ground_state": {"method": "r²SCAN", "program": "our DFT code", "energy_above_hull_meV_per_atom": 61, "magnetic_order": "none"}, "notes_on_the_results": {"notes": ["The remaining notes are on the crystal's structure and ground state.", "Another structure of this formula, one from Alexandria in space group P4/nmm, lies 52 meV per atom below the crystal."]}, "run_times": {"this_property": ["Our DFT code, r²SCAN single point with Bader charges (6 atoms, 720 k-points): 21 s on 4 vCPUs (Intel Xeon)."]}}